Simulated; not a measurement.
{"formula": "Li2O", "space_group": "Fm-3m", "property": "the band gap in the modified Becke–Johnson potential, a semilocal stand-in for a hybrid", "method": {"name": "the mBJ potential, starting from the crystal as relaxed in r²SCAN", "program": "VASP 6.6.1", "run_in": "mBJ", "in_general": "Tran and Blaha's potential (2009) is made for gaps. It is self-consistent on the ground state's structure and magnetic order, without spin–orbit coupling. In our tests against measured gaps, it erred by 0.2 eV without bias for 29 common s–p semiconductors, where r²SCAN was 0.55 too low. mBJ averaged 0.7 too low for wide-gap insulators, 0.4 for empty d shells and 1.3 for copper(I). Open d shells can be far off. VASP gives the potential and its levels, and our own scripts find the band edges.", "caveats": ["The authors of mBJ fitted its two parameters to the measured band gaps of 23 solids, and this crystal may have been among them."]}, "structure": {"cell": {"a": 4.573}, "sites": [["Li", "8c", 0.25, 0.25, 0.25], ["O", "4a", 0, 0, 0]], "relaxed_in": "r²SCAN", "starting_structure": "a measured one from the Crystallography Open Database"}, "values": {"band_gap_in_mBJ_in_eV": 7.84, "excess_of_the_least_direct_gap_over_the_band_gap_in_mBJ_in_eV": 0}, "notes_on_the_results": {"notes": ["Band gap in mBJ, by VASP, on the structure that r²SCAN gave: 7.84 eV, direct, at Γ.", "The potential's strength c, which follows from the cell's mean of |∇ρ|/ρ, is 1.43. Becke and Johnson's own potential has c = 1.", "Band gap in r²SCAN itself, by our DFT code in the ground state: 5.77 eV, indirect, from Γ to X."]}, "run_times": {"this_calculation": ["VASP, mBJ ground state and band-edge search (3 atoms, 7×7×7 k-mesh): 21 s on 16 vCPUs (Intel Xeon)."]}}